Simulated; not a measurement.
{"formula": "LaAgGa2", "space_group": "Cmcm", "property": "orbital make-up of the electronic states", "method": {"name": "r²SCAN, with Löwdin's projections of the states", "program": "our DFT code", "known_error": "In our tests on 61 crystals, our DFT code and VASP agreed within 0.05 eV on a centre and 1 point on a share nine times in ten, but another choice of orbitals often changes a share by 10 to 60% of itself, and typically moves a centre by 0.1 eV, or by 0.3 for an early metal's d and 0.7 for a metal's p."}, "notes": ["Our DFT code projects the states on free atoms' orbitals, made orthogonal by Löwdin's method, and our own script averages over energy, so counts and shares are approximate.", "A shell's centre is the mean energy of the middle 80% of its filled states, over all its element's atoms, and its marks are the means around their 10% and 90% points. Its count includes its share of the bonds, so a formally empty shell has one too.", "Energies are from the Fermi level, and states are counted down to −12 eV, or −17 for La 5d, Ga 4s and Ga 4p. A shell may have gaps between its marks, so its centre is a mean and needn't be a level. Weight in a distant band can pull a mark far out, and the centre too.", "Densities of states are of both spins, and are converged to about 5%, except beside narrow peaks and in dips. Those at the Fermi level are averaged over about 0.1 eV, so beside a steep edge they take in its tail.", "The rest of the states lies in shells that aren't named, such as most elements' outer s, or in no orbital, as between the atoms. Most metals' empty p shells aren't projected on, so their neighbours' counts and shares take in part of that weight.", "The d shell of La is wide enough to take in part of the neighbours' states, so its weight in the filled states and at the Fermi level can be too high.", "The f shell of La is empty in the free atom, so its count is mixed in from other states, and its weight in the filled states and at the Fermi level depends much on the projection."], "caution": "The crystal's structure or ground state is in some doubt; see the notes after the results.", "values": {"filled_shells": {"La 5d": {"electrons_per_atom": 2.3, "centre_eV": -2.41, "lower_mark_eV": -6.7, "upper_mark_eV": -0.4}, "La 4f": {"electrons_per_atom": 0.2, "centre_eV": -1.69, "lower_mark_eV": -5.3, "upper_mark_eV": -0.2}, "Ag 4d": {"electrons_per_atom": 9.7, "centre_eV": -5.21, "lower_mark_eV": -5.8, "upper_mark_eV": -4.4}, "Ga 4s": {"electrons_per_atom": 1.1, "centre_eV": -6.41, "lower_mark_eV": -8.6, "upper_mark_eV": -2.4}, "Ga 4p": {"electrons_per_atom": 2.2, "centre_eV": -2.59, "lower_mark_eV": -6.5, "upper_mark_eV": -0.6}}, "states_at_the_fermi_level_per_eV_per_atom": 0.45, "mean_states_per_eV_per_atom_in_ranges_from_the_fermi_level": {"−1.5 to 0 eV": 0.53, "−0.3 to 0 eV": 0.36, "0 to 0.3 eV": 0.38, "0 to 1.5 eV": 0.41}, "shares_at_the_fermi_level_percent": {"La 5d": 42, "Ga 4p": 40, "Ag 4d": 5, "La 4f": 5, "Ga 4s": 4, "the rest": 5}, "states_at_the_fermi_level_per_eV_per_atom_of_its_element": {"La 5d": 0.76, "La 4f": 0.082, "Ag 4d": 0.09, "Ga 4s": 0.035, "Ga 4p": 0.36}}, "structure": {"cell": {"a": 4.798, "b": 10.636, "c": 6.713}, "sites": [["La", "4c", 0, 0.1082, 0.25], ["Ag", "4c", 0, 0.8038, 0.25], ["Ga", "8f", 0, 0.386, 0.0574]], "relaxed_in": "r²SCAN", "starting_structure": "a calculated one from the Alexandria database"}, "ground_state": {"method": "r²SCAN", "program": "our DFT code", "energy_above_hull_meV_per_atom": 75, "magnetic_order": "none"}, "notes_on_the_results": {"notes": ["Within 1.5 eV of the Fermi level the density of states, per eV and atom and averaged over about 0.1 eV, is highest (0.80) at −1.40 eV. It stays above half of that from −1.83 to −0.38 eV, which reaches beyond those 1.5 eV. Within 1.5 eV of the Fermi level it is lowest (0.32) at −0.25 eV.", "The remaining notes are on the crystal's structure and ground state.", "Another structure of this formula, one built by analogy with a form of TbAgGa₂, in space group Pnma, lies 37 meV per atom below the crystal."]}, "run_times": {"this_property": ["Our DFT code, r²SCAN single point with density of states (8 atoms, 384 k-points, 2,250-point k-mesh for the density of states): 42 s on 16 vCPUs (Intel Xeon)."]}}